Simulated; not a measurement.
{"formula": "CsLiCoSe2", "space_group": "I-4m2", "property": "relaxed structure and formation energy", "method": {"name": "r²SCAN+rVV10", "program": "dft"}, "notes": ["A learned potential took the relaxation's first steps, and DFT finished it. No distortion of lower symmetry was looked for, except any that an order of spins or orbitals brings, so the crystal may be unstable against one.", "The hull is built from a list of measured and predicted phases of these elements, in the same method. Most of those were relaxed by a learned potential and then loosely by DFT, which in a few left the potential's cell as it was.", "In our tests the cohesive energies of 22 transition metals missed by 0.4 eV per atom on average, and a compound carries its elements' errors in proportion.", "Our list of phases has no other structure of this formula, so none was compared.", "Its gap is called direct or indirect in the zone of the magnetic cell, which is twice as large as the crystal's primitive cell and folds its bands.", "Without a U, the gap in r²SCAN+rVV10 of a compound with moments on an open d shell can be several times too narrow.", "r²SCAN+rVV10 can choose the wrong magnetic order, or give one to a crystal that really has none."], "values": {"formation_energy_eV_per_atom": -1.05, "energy_above_hull_meV_per_atom": 0, "cohesive_energy_eV_per_atom": 3.61, "band_gap_eV": 1.2, "gap_is_direct": false, "least_direct_gap_eV": 1.34, "density_g_per_cm3": 4.79, "volume_Å3_per_atom": 24.75, "magnetic_order": "antiferromagnetic", "kind_of_order_is_decided_in_this_method": true, "net_moment_μB_per_formula_unit": 0.0, "dimensions_of_bonding": 3, "is_polar": false, "nearest_neighbours_Å": {"Co–Se": 2.48, "Li–Se": 2.48, "Cs–Se": 3.69}, "neighbours": {"Cs": "8 Se at 3.69 Å [CsSe₈ cube]", "Li": "4 Se at 2.48 Å and 4 Co at 2.93 Å [LiSe₄ tetrahedron, angles 107 to 114°]", "Co": "4 Se at 2.48 Å and 4 Li at 2.93 Å [CoSe₄ tetrahedron, angles 107 to 114°]", "Se": "2 Li at 2.48 Å, 2 Co at 2.48 Å and 4 Cs at 3.69 Å"}, "lowest_mixture_of_other_formulas": [{"formula": "Cs2Co3Se4", "space_group": "Ibam", "share_of_atoms": 0.45, "formation_energy_eV_per_atom": -0.745, "structure_is_by_analogy": true}, {"formula": "Li2Se", "space_group": "Fm-3m", "share_of_atoms": 0.3, "formation_energy_eV_per_atom": -1.42, "structure_is_from": "the Materials Project"}, {"formula": "Cs2CoSe2", "space_group": "Ibam", "share_of_atoms": 0.25, "formation_energy_eV_per_atom": -1.017, "structure_is_from": "the Materials Project"}], "energy_above_that_mixture_meV_per_atom": -35}, "structure": {"cell": {"a": 4.143, "c": 14.417}, "sites": [["Cs", "2a", 0, 0, 0], ["Li", "2c", 0, 0.5, 0.25], ["Co", "2d", 0, 0.5, 0.75], ["Se", "4e", 0, 0, 0.3441]], "relaxed_in": "r²SCAN+rVV10", "before_relaxation": {"source": "a calculated one from the Alexandria database", "space_group": "I-4m2", "cell": {"a": 4.195, "c": 14.584}, "sites": [["Cs", "2a", 0, 0, 0], ["Li", "2c", 0, 0.5, 0.25], ["Co", "2d", 0, 0.5, 0.75], ["Se", "4e", 0, 0, 0.3414]]}}, "notes_on_the_results": {"notes": ["Through its 4 Se, Li shares edges with 4 Co, and corners with 4 Li (Li–Se–Li 114°). Through its 4 Se, Co shares edges with 4 Li, and corners with 4 Co (Co–Se–Co 114°). That count leaves out Cs.", "The formation energy is relative to bcc Cs, bcc Li, ferromagnetic fcc Co (lower in r²SCAN+rVV10 than its usual form) and trigonal Se."], "on_the_method": {"known_error": "On compounds with a large volume per atom in our tests, it missed measured formation enthalpies by 0.06 eV per atom and volumes by 1.7% on average. Its competing phases and elements may have used any of our builds. Put on one zero, their energies agreed within 0.13 meV per atom in nine of ten, but about one magnetic run in fifty ended in another state."}}, "run_times": {"relaxation_and_ground_state": ["The learned potential PET-OMat, first guess at the structure, which DFT may not use (5 atoms): 8 s on 4 vCPUs (Intel Xeon).", "r²SCAN+rVV10 single point, 9 runs: from 8 s (5 atoms, 147 k-points, light settings) to 42 s (5 atoms, 400 k-points, spin-polarised) on 4 vCPUs (Intel Xeon), summing to 3.0 min.", "r²SCAN+rVV10 single point, 2 runs (10 atoms, spin-polarised): 10 s (100 k-points, light settings) and 13 s (160 k-points) on 16 vCPUs (Intel Xeon).", "r²SCAN+rVV10 relaxation (5 atoms, 147 k-points, spin-polarised, 5 steps): 24 s on 4 vCPUs (Intel Xeon).", "r²SCAN+rVV10 relaxation (10 atoms, 36 k-points, spin-polarised, 5 steps): 11 s on 16 vCPUs (Intel Xeon).", "r²SCAN+rVV10 single point with band energies, 2 runs (10 atoms, 160 k-points, spin-polarised): 17 s (bands at 31 k-points) and 28 s (bands at 64 k-points) on 16 vCPUs (Intel Xeon).", "Together these used 35 vCPU-minutes."]}}